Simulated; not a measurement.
{"formula": "BeVF5", "space_group": "C2/c", "property": "band gap", "method": {"name": "HSE06, without phonons or spin–orbit coupling", "program": "dft", "known_error": "In our tests on 44 magnetic insulators of 3d metals, HSE06 missed the measured gap, mostly an edge of absorption, by 0.7 eV on average, and was usually too wide."}, "notes": ["Excitations within a partly filled d shell can absorb light far below this gap.", "Coordinates of k are in the reciprocal axes of the conventional cell.", "The remaining notes are on the crystal's structure and ground state.", "r²SCAN+U can choose the wrong magnetic order, or give one to a crystal that really has none."], "caution": "The crystal's structure or ground state is in some doubt; see the notes after the results.", "structure": {"cell": {"a": 7.429, "b": 7.128, "c": 7.315, "beta": 119.75}, "sites": [["Be", "4e", 0, 0.1364, 0.25], ["V", "4c", 0.25, 0.25, 0], ["F", "4e", 0, 0.6711, 0.25], ["F", "8f", 0.1101, 0.2624, 0.1626], ["F", "8f", 0.1623, 0.0114, 0.4295]], "relaxed_in": "r²SCAN+U (U = 1 eV on V)", "starting_structure": "a calculated one from the Alexandria database"}, "values": {"band_gap_eV": 3.52, "gap_type": "direct", "valence_top_at": "zone-boundary point k = (0, 1, 0)", "conduction_bottom_at": "zone-boundary point k = (0, 1, 0)", "least_direct_gap_eV": 3.52, "sizes_of_the_largest_moments_within_atomic_spheres_μB": {"V": 1.55}}, "ground_state": {"method": "r²SCAN+U", "program": "dft", "energy_above_hull_meV_per_atom": 10, "band_gap_eV": 1.67, "magnetic_order": "ferromagnetic", "kind_of_order_is_decided_in_this_method": false}, "notes_on_the_results": {"notes": ["Both edges belong to the majority spin.", "The conduction bands are as low at a point near k = (0.37, 0, −0.45), to within 0.01 eV.", "The remaining notes are on the crystal's structure and ground state.", "The magnetic order is undecided, since the lowest states are too close to rank with confidence."]}, "run_times": {"this_property": ["HSE06 single point with band energies (14 atoms, 45 k-points, bands at 6 k-points, spin-polarised): 57 s on 16 vCPUs (Intel Xeon)."]}}